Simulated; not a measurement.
{"formula": "BaCO3", "space_group": "Pmmn", "property": "point defect", "of": {"defect": "interstitial Cu"}, "method": {"name": "r²SCAN supercell at one k-point, searched from several starting structures in PBEsol, relaxed in VASP, given its energies by single points in our DFT code, corrected for its size, and set against HSE06's band edges", "program": "VASP 6.6.1 for the supercells' structures, with our DFT code for their energies, our DFT code for the band edges and the permittivity, our DFT code for the search for higher spins, and pydefect 0.10.1 for the correction", "known_error": "Twenty-nine levels of Ti to Cu, nearly all in tetrahedral semiconductors, were 0.2 eV from measured ones on average, but both in gaps of over 3.5 eV were 0.8 too high; formation energies were 0.5 eV off for Schottky and Frenkel pairs, nearly all in halides, and a like calculation of neutral oxygen vacancies was 0.8 eV off. All those tests but the oxygen vacancies' had VASP's energies for the supercells, and not our DFT code's. For those energies the cells weren't relaxed again in our DFT code, which would usually change the energies only slightly. A capture's relaxation and emission peak are more sensitive to that."}, "notes": ["Charges from +3 to −3 were calculated, in a supercell of 80 atoms whose images lie 10.8 Å apart. There, at one mean-value k-point, away from Γ, VASP relaxed 16 defect structures with PBEsol, and then, with r²SCAN, the best at each charge that the defect held. A relaxation stops, often at its first step in the second functional, once it is predicted to gain under 4 meV more in the first or 8 meV in the second, and that gain is counted. One that runs out of steps may have up to 50 meV left. The size correction (after Kumagai and Oba) uses a static permittivity of 10.7 to 15.8 by axis.", "Where Cu has a partly filled d or f shell, its levels are less sure, since r²SCAN misplaces such a shell.", "The remaining notes are on the crystal's structure and ground state.", "The gap in r²SCAN is typically 20 to 30% too narrow, by our tests."], "caution": "Some of these results are doubtful; see the notes after them.", "structure": {"origin_choice": 2, "cell": {"a": 5.188, "b": 5.539, "c": 4.627}, "sites": [["Ba", "2a", 0.25, 0.25, 0.1226], ["C", "2b", 0.25, 0.75, 0.4952], ["O", "2b", 0.25, 0.75, 0.216], ["O", "4e", 0.25, 0.5486, 0.6342]], "relaxed_in": "r²SCAN", "starting_structure": "a calculated one from the Materials Cloud three-dimensional crystals database, as copied in the data set Massive Atomic Diversity"}, "values": {"host_band_gap_eV": 6.47, "stable_charges": [2, 1, -1], "further_charges_may_be_stable": true, "transition_levels": [{"charges": "+2/+1", "above_valence_band_eV": 1.19, "below_conduction_band_eV": 5.28}, {"charges": "+1/-1", "above_valence_band_eV": 4.46, "below_conduction_band_eV": 2.01}], "formation_energy_with_fermi_level_at_valence_band_top_eV": {"+2": -0.98, "+1": 0.21, "0": 5.03, "-1": 9.14}, "formation_energy_with_fermi_level_in_mid_gap_eV": 3.44, "growth_for_these_energies": {"favours_the_defect": "most", "chemical_potentials_from_elements_at_0_K_eV": {"Cu": 0.0}, "in_equilibrium_with": ["elemental Cu"]}, "unpaired_electrons": {"+2": 1, "+1": 0, "-1": 0}, "capture_of_a_carrier": {"charge_before": -1, "captures": "hole", "zero_phonon_line_eV": 4.1, "relaxation_energy_eV": null, "mean_phonon_energy_meV": null, "huang_rhys_factor": null, "classical_barrier_to_nonradiative_capture_eV": null, "emission_peak_if_radiative_eV": null, "emission_width_at_300_K_eV": null}}, "ground_state": {"method": "r²SCAN", "program": "our DFT code", "energy_above_hull_meV_per_atom": 47, "magnetic_order": "none"}, "notes_on_the_results": {"notes": ["Aligned by the mean electrostatic potential, HSE06's valence-band top lies 0.89 eV below r²SCAN's, and its conduction-band bottom 0.40 eV above r²SCAN's, whose gap is 5.19 eV with the supercell's settings. Unless it is said below, a deep level stays put while those edges move, so its depth changes by that edge's shift.", "The formation energies and levels are from single points in our DFT code with r²SCAN, at the same k-point, on the structures that VASP relaxed: the perfect cell's and the defect's at charges of +3, +2, +1, 0, −1, −2 and −3. The elements' energies are our DFT code's too, as the chemical potentials are. The structures, the spins, the orbitals that decide which states count and the relaxation that follows a capture are VASP's. So are r²SCAN's own gap and band edges above, and the energy by which the perfect crystal traps a carrier, which therefore compares only roughly with the energies here.", "The level (+1/−1) takes more than one electron at once (negative U), and there the charge 0 lies 0.36 eV higher.", "At a charge of +1, it has 2 O at 1.82 Å. At a charge of +2, with one unpaired electron and 57% of the atoms' spin on one Cu, it has 4 O at 1.95 Å, and 2 Ba atoms have moved 0.7 Å away from it. At a charge of −1, it has 1 C at 1.87 Å and 1 O at 1.88 Å, and one O atom has moved 1.0 Å away from it. At a charge of −3, it has 1 C at 1.89 Å and 1 O at 1.90 Å, and 2 O atoms have moved 0.9 to 1.0 Å off their sites.", "Where a closed shell's last filled and first empty orbitals lay close in energy and were at least partly localised, our DFT code relaxed it in r²SCAN both without spin and as a triplet. For the charge of +3, where they lay 0.08 eV apart, the triplet puts a hole into the valence band, and so isn't counted as a state of the defect; its total energy is 0.03 eV lower than the closed shell's. With the true, wider gap the defect might hold such a triplet, so the spin at +3 is unsure in r²SCAN. No state with opposed spins and no net moment was sought.", "At a charge of −1 the defect can capture a hole from the valence-band top, which frees 4.10 eV. The energy that the atoms then give to phonons is too sensitive to the small forces that were left on the initial structure, so it isn't given, and nor is what follows from it. Any error in HSE06's gap passes into these energies. This capture is at the level (0/−1), 4.10 eV above the valence-band top and 2.37 eV below the conduction-band bottom. That isn't among the levels above, since the state at a charge of 0 seems to miss being stable by 0.36 eV (which isn't settled) where it comes nearest. In that state, with one unpaired electron and 85% of the atoms' spin on one Cu, one C and three O, it has 3 O at 1.93 to 2.27 Å and 1 C at 1.96 Å. Transitions within Cu's own d or f shells weren't calculated. The hole is taken from its band's edge, though by this method it first traps itself in this crystal, by 0.76 eV, which would lower the zero-phonon line by as much.", "This method gives each carrier all of its band edge's move from r²SCAN to HSE06, or none of it, though a carrier may really take a part. Carriers that several atoms near the defect share are given none, which may leave the calculated state too low at a charge of +3 and +2. So the energy at a charge of +3 turns on that, and isn't settled.", "At a charge of −3, but for the move of the conduction-band bottom to HSE06's, electrons are bound hardly more deeply than in the perfect crystal, if at all, and may lie on the host. So that charge isn't counted. Whether a charge more negative than −1 is stable isn't known, since that turns on an energy that this method can't give.", "With the Fermi level less than 0.49 eV above the valence-band top its energy is below zero, so it would form until it had pushed the Fermi level back.", "Each charge's spin was chosen at a k-point that splits degenerate levels, and in PBEsol unless another came close there or a triplet was run as above, so a higher one may be the true one. Only its likeliest places were calculated, so a lower one may have been missed. Only the nearest neighbours are listed, so longer bonds may be left out. HSE06 often makes so wide a gap too narrow, by a few tenths of an eV or, in the widest, by over 2 eV, so levels may lie further from one edge or both than is given, and one just inside the true gap may be missed. The edges' error also passes into the formation energies of charged states, and of those with a shallow or localised carrier.", "At one or more charges, the potentials at the distant atoms, on which the correction for the supercell's size is aligned, disagree among themselves. So that correction is unusually uncertain there, and the values that it's likeliest to spoil aren't given.", "The remaining notes are on the crystal's structure and ground state.", "The crystal lies 47 meV per atom above another structure of this formula, a measured one (COD 9013804) in space group Pnma."]}, "run_times": {"this_property": ["Our DFT code, r²SCAN single point (10 atoms, 72 k-points): 6 s on 4 vCPUs (AMD EPYC).", "Our DFT code, HSE06 single point with band energies (10 atoms, 36 k-points, bands at 4 k-points): 25 s on 16 vCPUs (AMD EPYC).", "Our DFT code, r²SCAN single point with band energies (10 atoms, 192 k-points, bands at 4 k-points): 10 s on 4 vCPUs (AMD EPYC).", "Our DFT code, r²SCAN DFPT Γ-point phonons, permittivity and Born charges with their ground state (10 atoms, 72 k-points, further k-points of its own for the field's response): 20 s on 16 vCPUs (AMD EPYC).", "pydefect, finite-size charge corrections, 23 runs: 2 to 7 s each on 4 vCPUs, summing to 65 s.", "Our DFT code, r²SCAN relaxation of a supercell's atoms, to compare its spins, 2 runs (81 atoms, 1 k-point): 1.8 min (3 steps) and 8.2 min (spin-polarised, 6 steps) on 4 vCPUs (Intel Xeon).", "Our DFT code, r²SCAN single point, 8 runs (1 k-point): from 26 s (80 atoms) to 1.8 min (81 atoms, spin-polarised, charged cell) on 4 vCPUs (Intel Xeon), summing to 9.8 min.", "Its runs, timed or not, include those on the perfect crystal, and any on an element, but not those behind its hull of competing phases."]}}